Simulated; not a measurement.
{"formula": "Fr3Mn2O8", "space_group": "R-3m", "property": "magnetic ground state among collinear orders", "method": {"name": "r²SCAN+U (U = 1.7 eV on Mn)", "program": "dft", "known_error": "On oxides and halides with a U in our tests, it told rightly whether a magnet has a net moment or is an antiferromagnet in 158 of 184, missed measured ordered moments by 0.3 μB on average, and gave an order to 10 of 11 that really have none."}, "notes": ["The moments are spins alone, and a site's is that within a sphere whose radius is about 0.4 of its atom's shortest bond.", "The values with spin–orbit coupling rest on a further run, with no atom moved and the spins started along c. All the others leave it out.", "The polarisation is averaged over about 0.1 eV.", "Nearly all the compounds of Fr from which the hull is built are copies of like elements' compounds, so a missing competing phase is likelier than usual."], "caution": "Some of these results are doubtful; see the notes after them.", "values": {"magnetic_order": "ferromagnetic", "kind_of_order_is_decided_in_this_method": false, "net_moment_μB_per_formula_unit": 1.0, "magnetisation_T": 0.043, "site_moments_μB": {"Mn": 0.49}, "spin_polarisation_at_fermi_level_percent": 100, "whole_band_gap_of_the_insulating_spin_eV": 2.68, "with_spin_orbit": {"sizes_of_spin_moments_μB": {"Mn": 0.49}, "net_spin_moment_μB_per_formula_unit": 1.0}, "without_it_on_the_same_k_points": {"sizes_of_spin_moments_μB": {"Mn": 0.49}, "net_spin_moment_μB_per_formula_unit": 1.0}, "list_of_orders": [{"order": "parallel spins", "energy_meV_per_magnetic_atom": 0}, {"order": "spins opposed in none of the Mn–Mn pairs at 4.28 Å, 2/3 at 5.12 Å and half at 6.28 Å", "energy_meV_per_magnetic_atom": 3.3}, {"order": "spins opposed in none of the Mn–Mn pairs at 4.28 Å, 2/3 at 5.12 Å and all at 6.28 Å", "energy_meV_per_magnetic_atom": 3.7}, {"order": "spins opposed in none of the Mn–Mn pairs at 4.28 Å, 1/3 at 5.12 Å and all at 6.28 Å", "energy_meV_per_magnetic_atom": 5.3}, {"order": "spins opposed in all of the Mn–Mn pairs at 4.28 Å, none at 5.12 Å and none at 6.28 Å", "energy_meV_per_magnetic_atom": 11.6}]}, "structure": {"cell": {"a": 6.298, "c": 23.663}, "sites": [["Fr", "3a", 0, 0, 0], ["Fr", "6c", 0, 0, 0.2068], ["Mn", "6c", 0, 0, 0.4095], ["O", "6c", 0, 0, 0.3414], ["O", "18h", 0.1401, 0.8599, 0.5676]], "relaxed_in": "r²SCAN+U (U = 1.7 eV on Mn)", "starting_structure": "a guess, made by putting other elements into another crystal's structure, with its cell estimated from like compounds, by learned potentials and a fit to DFT's volumes"}, "ground_state": {"method": "r²SCAN+U", "program": "dft", "energy_above_hull_meV_per_atom": 27}, "notes_on_the_results": {"notes": ["By their coarse meshes of k-points, the list's energies can be several meV off.", "The magnetic order is undecided, since the lowest states are too close to rank with confidence. One of them has opposed spins and no net moment, and the values are for another.", "This is the lowest state found from 19 collinear starts. The list's distances and energies, per Mn, are from rougher runs with fewer k-points, on the structure relaxed from parallel spins. With the full k-points, and relaxed only where that promised a gain, the best other state lies 3.3 meV per Mn higher. The list leaves out further states, from +5.5 up.", "In its magnetic order, a distortion strains the crystal by up to 0.5% and shifts atoms by up to 0.03 Å, which is averaged out in the structure that is given.", "The electrons with a U may settle in several states, and this is the lowest that a search found in this cell. A run that starts from free atoms' orbitals, with high parallel spins, ends instead in another metallic state. Before DFT's relaxation, which may have begun from a structure that a learned potential had relaxed, that lies 3 meV per atom above the lowest state that a search of the orbitals finds.", "It is a half-metal, with its gap in the minority spin.", "The crystal comes out as a metal with its U, which suits insulators: a U favours moments, and an order of charges or orbitals that would open a gap can be missed."]}}